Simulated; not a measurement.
{"formula": "Sr3AuSn3", "space_group": "C2/m", "property": "orbital make-up of the electronic states", "method": {"name": "r²SCAN, with Löwdin's projections of the states", "program": "our DFT code", "known_error": "In our tests on 61 crystals, our DFT code and VASP agreed within 0.05 eV on a centre and 1 point on a share nine times in ten, but another choice of orbitals often changes a share by 10 to 60% of itself, and typically moves a centre by 0.1 eV, or by 0.3 for an early metal's d and 0.7 for a metal's p."}, "notes": ["Our DFT code projects the states on free atoms' orbitals, made orthogonal by Löwdin's method, and our own script averages over energy, so counts and shares are approximate.", "A shell's centre is the mean energy of the middle 80% of its filled states, over all its element's atoms, and its marks are the means around their 10% and 90% points. Its count includes its share of the bonds, so a formally empty shell has one too.", "Energies are from the Fermi level, and states are counted down to −12 eV, or −17 for Sn 5s and Sn 5p. A shell may have gaps between its marks, so its centre is a mean and needn't be a level. Weight in a distant band can pull a mark far out, and the centre too.", "Densities of states are of both spins, and are converged to about 5%, except beside narrow peaks and in dips. Those at the Fermi level are averaged over about 0.1 eV, so beside a steep edge they take in its tail.", "The rest of the states lies in shells that aren't named, such as most elements' outer s, or in no orbital, as between the atoms. Most metals' empty p shells aren't projected on, so their neighbours' counts and shares take in part of that weight.", "The empty d shell of Sr is projected on for the shares, and not for the counts.", "The d shell of Sr is wide enough to take in part of the neighbours' states, so its weight at the Fermi level can be too high.", "These states are calculated without spin–orbit coupling, which would split Au 5d and Sn 5p."], "values": {"filled_shells": {"Au 5d": {"electrons_per_atom": 9.7, "centre_eV": -4.53, "lower_mark_eV": -5.1, "upper_mark_eV": -3.7}, "Sn 5s": {"electrons_per_atom": 1.6, "centre_eV": -7.2, "lower_mark_eV": -8.8, "upper_mark_eV": -3.4}, "Sn 5p": {"electrons_per_atom": 3.6, "centre_eV": -1.91, "lower_mark_eV": -5.0, "upper_mark_eV": -0.5}}, "states_at_the_fermi_level_per_eV_per_atom": 0.28, "mean_states_per_eV_per_atom_in_ranges_from_the_fermi_level": {"−1.5 to 0 eV": 0.6, "−0.3 to 0 eV": 0.34, "0 to 0.3 eV": 0.22, "0 to 1.5 eV": 0.43}, "shares_at_the_fermi_level_percent": {"Sn 5p": 51, "Sr 4d": 36, "Au 5d": 4, "Sn 5s": 2, "the rest": 6}, "states_at_the_fermi_level_per_eV_per_atom_of_its_element": {"Sr 4d": 0.23, "Au 5d": 0.084, "Sn 5s": 0.015, "Sn 5p": 0.33}}, "structure": {"cell": {"a": 11.806, "b": 4.917, "c": 16.062, "beta": 110.65}, "sites": [["Sr", "4i", 0.0453, 0, 0.3858], ["Sr", "4i", 0.0975, 0, 0.9203], ["Sr", "4i", 0.2477, 0, 0.2343], ["Au", "4i", 0.2437, 0, 0.611], ["Sn", "4i", 0.3652, 0, 0.4614], ["Sn", "4i", 0.3867, 0, 0.9232], ["Sn", "4i", 0.4591, 0, 0.7655]], "relaxed_in": "r²SCAN", "starting_structure": "a calculated one from the Alexandria database"}, "ground_state": {"method": "r²SCAN", "program": "our DFT code", "energy_above_hull_meV_per_atom": 12, "magnetic_order": "none"}, "notes_on_the_results": {"notes": ["Within 1.5 eV of the Fermi level the density of states, per eV and atom and averaged over about 0.1 eV, is highest (0.86) at −0.95 eV. It stays above half of that from −1.83 to −0.53 eV, which reaches beyond those 1.5 eV. Within 1.5 eV of the Fermi level it is lowest (0.18) at +0.40 eV."]}, "run_times": {"this_property": ["Our DFT code, r²SCAN single point with density of states, 2 runs (14 atoms, 8×8×8 k-mesh, 15×15×15 k-mesh for the density of states): 3.8 to 5.5 min each on 16 vCPUs (AMD EPYC).", "Of these, the runs added for the analysis of the shells (methods run: r²SCAN) used 61 vCPU-minutes.", "Of these, the runs added for the analysis of the Fermi level (methods run: r²SCAN) used 88 vCPU-minutes.", "A calculation may also rest on runs that weren't added for it."]}}